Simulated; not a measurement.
{"formula": "NaBaP3O9", "space_group": "P2_12_12_1", "property": "point defect", "of": {"defect": "interstitial H"}, "method": {"name": "r²SCAN supercell at one k-point, searched from several starting structures in PBEsol, corrected for its size, and set against HSE06's band edges", "program": "VASP 6.6.1, with our DFT code for the band edges and the permittivity, and pydefect 0.10.1 for the correction", "known_error": "Hydrogen's levels were 0.07 eV from measured ones on average in eight semiconductors, though in wide gaps it came out deep where a shallow state is also seen; formation energies were 0.5 eV off for Schottky and Frenkel pairs, nearly all in halides, and a like calculation of neutral oxygen vacancies was 0.8 eV off."}, "notes": ["Charges from +1 to −1 were calculated, in a supercell of 112 atoms whose images lie 11.5 Å apart. There, at one mean-value k-point, away from Γ, VASP relaxed eleven defect structures with PBEsol, and then, with r²SCAN, the best at each charge that the defect held. A relaxation stops, often at its first step in the second functional, once it is predicted to gain under 4 meV more in the first or 8 meV in the second, and that gain is counted. One that runs out of steps may have up to 50 meV left. The size correction (after Kumagai and Oba) uses a static permittivity of 5.9 to 6.4 by axis.", "Only its likeliest places were calculated, so a lower one may have been missed. Only the nearest neighbours are listed, so longer bonds may be left out. HSE06 often makes so wide a gap too narrow, by a few tenths of an eV or, in the widest, by over 2 eV, so levels may lie further from one edge or both than is given, and one just inside the true gap may be missed. The edges' error also passes into the formation energies of charged states, and of those with a shallow or localised carrier.", "The remaining notes are on the crystal's structure and ground state.", "The gap in r²SCAN is typically 20 to 30% too narrow, by our tests."], "values": {"host_band_gap_eV": 7.45, "stable_charges": [1, -1], "transition_levels": [{"charges": "+1/-1", "above_valence_band_eV": 3.97, "below_conduction_band_eV": 3.48}], "formation_energy_with_fermi_level_at_valence_band_top_eV": {"+1": -2.35, "-1": 5.6}, "formation_energy_with_fermi_level_in_mid_gap_eV": 1.38, "growth_for_these_energies": {"favours_the_defect": "most", "chemical_potentials_from_elements_at_0_K_eV": {"H": -0.71}, "in_equilibrium_with": ["H₂ gas at 1000 K and 1 bar"]}}, "structure": {"cell": {"a": 5.773, "b": 11.09, "c": 12.32}, "sites": [["Na", "4a", 0.102, 0.0245, 0.3647], ["Ba", "4a", 0.0965, 0.3925, 0.4176], ["P", "4a", 0.09, 0.2996, 0.6854], ["P", "4a", 0.1022, 0.6512, 0.6438], ["P", "4a", 0.115, 0.9121, 0.6292], ["O", "4a", 0.0106, 0.0611, 0.9275], ["O", "4a", 0.0218, 0.999, 0.5481], ["O", "4a", 0.0846, 0.1805, 0.7593], ["O", "4a", 0.0816, 0.4028, 0.7766], ["O", "4a", 0.1062, 0.7785, 0.58], ["O", "4a", 0.1224, 0.8038, 0.8846], ["O", "4a", 0.1576, 0.062, 0.1807], ["O", "4a", 0.169, 0.3741, 0.1943], ["O", "4a", 0.1845, 0.6931, 0.1271]], "relaxed_in": "r²SCAN", "starting_structure": "a measured one from the Crystallography Open Database"}, "ground_state": {"method": "r²SCAN", "program": "our DFT code", "energy_above_hull_meV_per_atom": 0, "magnetic_order": "none"}, "notes_on_the_results": {"notes": ["Aligned by the mean electrostatic potential, HSE06's valence-band top lies 0.85 eV below r²SCAN's, and its conduction-band bottom 0.31 eV above r²SCAN's, whose gap is 6.29 eV with the supercell's settings. Unless it is said below, a deep level stays put while those edges move, so its depth changes by that edge's shift.", "The level (+1/−1) takes more than one electron at once (negative U), and there the charge 0 lies 2.18 eV higher.", "At a charge of +1, it has 1 O at 1.06 Å, and 2 O atoms have moved 0.6 to 0.8 Å towards it. At a charge of −1, it has 1 P at 1.38 Å, and one P atom has moved 0.9 Å towards it.", "With the Fermi level at the valence-band top, the formation energy is 3.81 eV at a charge of 0. By these runs that charge is never stable.", "H₂ is taken as no richer than at 1000 K and 1 bar, and all else is at 0 K. Steam and hydrogen's other gaseous compounds are counted only as solids at 0 K, so in a crystal that hydrogen reduces easily the true formation energy is higher. With the Fermi level less than 2.35 eV above the valence-band top, or less than 1.85 eV below the conduction-band bottom, its energy is below zero, so it would form until it had pushed the Fermi level back."]}, "run_times": {"this_property": ["Our DFT code, r²SCAN single point (56 atoms, 12 k-points): 51 s on 4 vCPUs (AMD EPYC).", "Our DFT code, HSE06 single point with band energies (56 atoms, 8 k-points, bands at 2 k-points): 4.3 min on 32 vCPUs (AMD EPYC).", "Our DFT code, r²SCAN single point with band energies (56 atoms, 45 k-points, bands at 4 k-points): 24 s on 16 vCPUs (AMD EPYC).", "Our DFT code, r²SCAN DFPT Γ-point phonons, permittivity and Born charges with their ground state (56 atoms, 12 k-points, further k-points of its own for the field's response): 4.7 min on 16 vCPUs (AMD EPYC).", "pydefect, finite-size charge corrections, 11 runs: 2 to 3 s each on 4 vCPUs (AMD EPYC), summing to 30 s.", "Its runs, timed or not, include those on the perfect crystal, and any on an element, but not those behind its hull of competing phases."]}}